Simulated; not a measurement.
{"formula": "BaAu2GeTe2Se2", "space_group": "C2", "property": "band gap", "method": {"name": "HSE06, without phonons or spin–orbit coupling, but for the values that name the coupling", "program": "dft"}, "notes": ["The change that spin–orbit coupling makes to the gap is from HSE06 made self-consistent with it.", "Coordinates of k are in the reciprocal axes of the conventional cell."], "values": {"band_gap_eV": 0.83, "gap_type": "direct", "valence_top_at": "zone-boundary point k = (0, 1, 0)", "conduction_bottom_at": "zone-boundary point k = (0, 1, 0)", "least_direct_gap_eV": 0.83, "band_gap_with_spin_orbit_eV": 0.8, "gap_type_with_spin_orbit": "indirect, but nearly direct", "least_direct_gap_with_spin_orbit_eV": 0.82}, "structure": {"cell": {"a": 10.39, "b": 8.583, "c": 6.995, "beta": 129.26}, "sites": [["Ba", "2a", 0, 0, 0], ["Au", "2b", 0, 0.3352, 0.5], ["Au", "2b", 0, 0.6757, 0.5], ["Ge", "2a", 0, 0.4833, 0], ["Te", "4c", 0.193, 0.6616, 0.3841], ["Se", "4c", 0.1696, 0.3262, 0.9554]], "relaxed_in": "r²SCAN+rVV10", "starting_structure": "a calculated one from the Open Quantum Materials Database"}, "ground_state": {"method": "r²SCAN+rVV10", "program": "dft", "energy_above_hull_meV_per_atom": 83, "band_gap_eV": 0.56, "band_gap_with_spin_orbit_eV": 0.49, "magnetic_order": "none"}, "notes_on_the_results": {"notes": ["The coupling changes the ground state's gap, and its direct gaps on average, by so little that the bands are taken not to be inverted by it."], "on_the_method": {"known_error": "In our tests on 27 semiconductors to which it gave under 1 eV, HSE06 missed the measured gap by 0.2 eV on average."}}, "run_times": {"this_property": ["HSE06 single point with band energies, 3 runs (8 atoms): from 38 s (45 k-points, bands at 6 k-points) to 53 s (4×4×4 k-mesh, bands at 4 k-points) on 16 vCPUs (AMD EPYC), summing to 2.2 min.", "HSE06+SOC single point with band energies (8 atoms, 45 k-points, bands at 3 k-points): 5.0 min on 32 vCPUs (AMD EPYC).", "Together these used 3.2 vCPU-hours."]}}